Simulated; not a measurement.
{"formula": "Bi12SiO20", "space_group": "I23", "property": "infrared spectrum", "method": {"name": "r²SCAN, from the harmonic vibrations at Γ and the Born charges", "program": "dft", "known_error": "In our tests of r²SCAN on 200 measured infrared and Raman lines of 41 crystals, half of the frequencies were within 1.6% and nine in ten within 7%, soft ones worst, but no intensity was compared with a measurement."}, "notes": ["By symmetry, the optical modes are 8A + 8E, seen in Raman spectra alone; and 24T, seen in both Raman and infrared spectra.", "Only a few kinds of bond are examined in naming a mode's motion, so it may also stretch others.", "The lines are at their harmonic, transverse frequencies. Stability away from Γ wasn't calculated. Intensities are areas, averaged over directions and for a mole of the formula as it's written. A relative one has the largest as 100, and is null where symmetry forbids the line. Only the main shares of the kinetic energy are given.", "The values leave out spin–orbit coupling.", "The remaining notes are on the crystal's structure and ground state.", "A crystal with this formula and space group has been made, but this one began from another, predicted structure, and needn't have the same arrangement of atoms.", "With spin–orbit coupling a gap in r²SCAN is usually too narrow, so it needn't be nearer the real one than the gap without."], "caution": "The crystal's structure or ground state is in some doubt; see the notes after the results.", "structure": {"cell": {"a": 10.3}, "sites": [["Bi", "24f", 0.05, 0.1791, 0.3258], ["Si", "2a", 0, 0, 0], ["O", "8c", 0.092, 0.092, 0.092], ["O", "8c", 0.2388, 0.2388, 0.2388], ["O", "24f", 0.0081, 0.3665, 0.2525]], "relaxed_in": "r²SCAN", "starting_structure": "a calculated one from the Open Quantum Materials Database"}, "values": {"infrared_active_lines": 24, "strongest_line_cm-1": 321, "its_intensity_km_per_mol": 8779, "total_intensity_km_per_mol": 33972, "highest_polar_longitudinal_frequency_cm-1": 881, "lines": [{"frequency_cm-1": 33, "symmetry": "T", "relative_intensity": 12, "raman_active": true, "kinetic_energy": "Bi 92%"}, {"frequency_cm-1": 49, "symmetry": "A", "relative_intensity": null, "raman_active": true, "kinetic_energy": "Bi 96%"}, {"frequency_cm-1": 50, "symmetry": "T", "relative_intensity": 0, "raman_active": true, "kinetic_energy": "Bi 95%"}, {"frequency_cm-1": 65, "symmetry": "E", "relative_intensity": null, "raman_active": true, "kinetic_energy": "Bi 98%"}, {"frequency_cm-1": 72, "symmetry": "T", "relative_intensity": 2, "raman_active": true, "kinetic_energy": "Bi 96%"}, {"frequency_cm-1": 87, "symmetry": "E", "relative_intensity": null, "raman_active": true, "kinetic_energy": "Bi 91%"}, {"frequency_cm-1": 92, "symmetry": "T", "relative_intensity": 1, "raman_active": true, "kinetic_energy": "Bi 89%"}, {"frequency_cm-1": 98, "symmetry": "A", "relative_intensity": null, "raman_active": true, "kinetic_energy": "Bi 84%, O 16%"}, {"frequency_cm-1": 105, "symmetry": "T", "relative_intensity": 2, "raman_active": true, "kinetic_energy": "Bi 80%, O 19%"}, {"frequency_cm-1": 111, "symmetry": "T", "relative_intensity": 10, "raman_active": true, "kinetic_energy": "Bi 74%, O 22%"}, {"frequency_cm-1": 119, "symmetry": "T", "relative_intensity": 12, "raman_active": true, "kinetic_energy": "Bi 78%, O 21%"}, {"frequency_cm-1": 125, "symmetry": "T", "relative_intensity": 2, "raman_active": true, "kinetic_energy": "Bi 60%, O 40%"}, {"frequency_cm-1": 137, "symmetry": "E", "relative_intensity": null, "raman_active": true, "kinetic_energy": "Bi 94%"}, {"frequency_cm-1": 145, "symmetry": "T", "relative_intensity": 0, "raman_active": true, "kinetic_energy": "O 54%, Bi 43%"}, {"frequency_cm-1": 159, "symmetry": "A", "relative_intensity": null, "raman_active": true, "kinetic_energy": "Bi 78%, O 22%"}, {"frequency_cm-1": 167, "symmetry": "T", "relative_intensity": 17, "raman_active": true, "kinetic_energy": "Bi 51%, O 39%"}, {"frequency_cm-1": 171, "symmetry": "A", "relative_intensity": null, "raman_active": true, "kinetic_energy": "O 75%, Bi 25%"}, {"frequency_cm-1": 193, "symmetry": "T", "relative_intensity": 0, "raman_active": true, "kinetic_energy": "O 90%"}, {"frequency_cm-1": 226, "symmetry": "T", "relative_intensity": 9, "raman_active": true, "kinetic_energy": "O 95%"}, {"frequency_cm-1": 240, "symmetry": "T", "relative_intensity": 38, "raman_active": true, "kinetic_energy": "O 95%"}, {"frequency_cm-1": 246, "symmetry": "E", "relative_intensity": null, "raman_active": true, "kinetic_energy": "O 93%"}, {"frequency_cm-1": 321, "symmetry": "T", "relative_intensity": 100, "raman_active": true, "kinetic_energy": "O 92%", "motion": "stretches Bi–O"}, {"frequency_cm-1": 325, "symmetry": "E", "relative_intensity": null, "raman_active": true, "kinetic_energy": "O 98%"}, {"frequency_cm-1": 352, "symmetry": "A", "relative_intensity": null, "raman_active": true, "kinetic_energy": "O 88%", "motion": "stretches Bi–O"}, {"frequency_cm-1": 364, "symmetry": "E", "relative_intensity": null, "raman_active": true, "kinetic_energy": "O 97%", "motion": "stretches Bi–O"}, {"frequency_cm-1": 370, "symmetry": "T", "relative_intensity": 15, "raman_active": true, "kinetic_energy": "O 95%", "motion": "stretches Bi–O"}, {"frequency_cm-1": 389, "symmetry": "T", "relative_intensity": 17, "raman_active": true, "kinetic_energy": "O 97%", "motion": "stretches Bi–O"}, {"frequency_cm-1": 404, "symmetry": "T", "relative_intensity": 33, "raman_active": true, "kinetic_energy": "O 96%", "motion": "stretches Bi–O"}, {"frequency_cm-1": 413, "symmetry": "A", "relative_intensity": null, "raman_active": true, "kinetic_energy": "O 99%", "motion": "stretches Bi–O"}, {"frequency_cm-1": 436, "symmetry": "T", "relative_intensity": 28, "raman_active": true, "kinetic_energy": "O 95%", "motion": "stretches Bi–O"}, {"frequency_cm-1": 457, "symmetry": "E", "relative_intensity": null, "raman_active": true, "kinetic_energy": "O 97%", "motion": "stretches Bi–O"}, {"frequency_cm-1": 487, "symmetry": "T", "relative_intensity": 6, "raman_active": true, "kinetic_energy": "O 74%, Si 25%", "motion": "bends SiO₄ groups"}, {"frequency_cm-1": 489, "symmetry": "T", "relative_intensity": 1, "raman_active": true, "kinetic_energy": "O 90%", "motion": "stretches Bi–O"}, {"frequency_cm-1": 509, "symmetry": "T", "relative_intensity": 25, "raman_active": true, "kinetic_energy": "O 98%", "motion": "stretches Bi–O"}, {"frequency_cm-1": 528, "symmetry": "A", "relative_intensity": null, "raman_active": true, "kinetic_energy": "O 98%", "motion": "stretches Bi–O"}, {"frequency_cm-1": 560, "symmetry": "T", "relative_intensity": 3, "raman_active": true, "kinetic_energy": "O 96%", "motion": "stretches Bi–O"}, {"frequency_cm-1": 587, "symmetry": "T", "relative_intensity": 8, "raman_active": true, "kinetic_energy": "O 97%", "motion": "stretches Bi–O"}, {"frequency_cm-1": 601, "symmetry": "E", "relative_intensity": null, "raman_active": true, "kinetic_energy": "O 97%", "motion": "stretches Bi–O"}, {"frequency_cm-1": 835, "symmetry": "A", "relative_intensity": null, "raman_active": true, "kinetic_energy": "O 100%", "motion": "stretches Si–O symmetrically"}, {"frequency_cm-1": 863, "symmetry": "T", "relative_intensity": 45, "raman_active": true, "kinetic_energy": "O 58%, Si 42%", "motion": "stretches Si–O antisymmetrically"}]}, "ground_state": {"method": "r²SCAN", "program": "dft", "energy_above_hull_meV_per_atom": 16, "magnetic_order": "none"}, "notes_on_the_results": {"notes": ["The Born charges, as means over directions and each element's atoms, are 4.07 for Bi, 4.17 for Si and −2.65 for O. A line's dipole needn't follow from the mean Born charges, since their principal values run from 2.93 to 5.10 for Bi and from −3.86 to −1.36 for O. A flat surface's strongest phonon polariton, at which the permittivity is −1, lies at 538 cm⁻¹, and most of its motion is that of lines of higher frequency than the one at 321 cm⁻¹.", "The remaining notes are on the crystal's structure and ground state.", "The crystal lies 16 meV per atom above another structure of this formula, a measured one (COD 1533225) in space group I23 too but with its atoms arranged differently.", "The ground state's band edges weren't searched for again with spin–orbit coupling, so its gap with that may be too wide.", "Without spin–orbit coupling, a wide gap in r²SCAN of an oxide of Bi is typically within about 10% of the measured edge of absorption."]}, "run_times": {"this_property": ["r²SCAN DFPT Γ-point phonons, permittivity and Born charges with their ground state (33 atoms, 3×3×3 k-mesh, further k-points of its own for the field's response): 2.9 min on 16 vCPUs (Intel Xeon)."]}}